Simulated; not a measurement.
{"formula": "Ti4CoBi2", "space_group": "I4/mcm", "property": "surface energy and work function", "of": {"face": "(1 1 0)", "terminations": ["2 Ti, with Bi at 0.43 Å beneath it as cut", "2 Bi, with 2 Ti at 1.69 Å beneath it as cut"]}, "method": {"name": "r²SCAN on a slab", "program": "dft", "known_error": "In our r²SCAN tests on four faces of Fe and Ni, work functions were 0.25 to 1.0 eV too low, and Fe's mean surface energy matched measurement; other magnets' are untested."}, "notes": ["The slab was started in the crystal's magnetic order, and no other was tried at the face.", "The surface stress is rough: in our test on one face of a metal, it went from 0.8 to 1.9 N/m with the mesh and the thickness.", "The moments are sizes, for each element's outermost atoms, however deep those lie. Each is within a sphere whose radius is about 0.4 of its atom's shortest bond, so a change in that bond at the face changes the value by that alone.", "The cut breaks 22.1 Ti–Bi (2.93 to 3.07 Å) and 5.5 Ti–Ti (3.38 Å) bonds per nm², for the two new faces together.", "The slab's two sides differ, so its energy and stress are their means, and any pair of numbers is in the order of the terminations.", "The slab is bare and stoichiometric. A learned potential (PET-OMat) chose its cut and starting positions, from which r²SCAN relaxed it, with its middle held. A reconstruction may have been missed, and no other thickness was tried.", "The values leave out spin–orbit coupling."], "caution": "Some of these results are doubtful; see the notes after them.", "structure": {"cell": {"a": 10.568, "c": 4.858}, "sites": [["Ti", "16k", 0.0809, 0.1926, 0], ["Co", "4a", 0, 0, 0.25], ["Bi", "8h", 0.1411, 0.6411, 0]], "relaxed_in": "r²SCAN", "starting_structure": "a calculated one from the Materials Project", "slab": {"atoms": 28, "thickness_A": 15.0, "surface_cell": {"a": 4.86, "b": 7.85, "gamma": 72.0}}}, "values": {"mean_surface_energy_J_per_m2": 0.94, "work_function_eV": [3.87, 4.46], "mean_tensile_surface_stress_averaged_over_directions_N_per_m": 0.8, "outer_atoms_move_out_from_slab_middle_A": [{"Ti": -0.13}, {"Bi": 0.03}], "moment_within_spheres_of_topmost_atoms_μB": [{"Ti": 0.44}, {"Ti": 0.09}], "their_moment_within_spheres_in_the_crystal_μB": [{"Ti": 0.4}, {"Ti": 0.4}]}, "ground_state": {"method": "r²SCAN", "program": "dft", "energy_above_hull_meV_per_atom": 0, "magnetic_order": "antiferromagnetic", "kind_of_order_is_decided_in_this_method": false}, "notes_on_the_results": {"notes": ["Another cut of this face, which the learned potential puts about as low or lower, wasn't calculated to the end or failed a check.", "The remaining notes are on the crystal's structure and ground state.", "The magnetic order is undecided, since the lowest states are too close to rank with confidence. DFT often gives a metal weak moments that the real one lacks, so this one's may not be real.", "In its magnetic order, a distortion shifts atoms by up to 0.01 Å, which is averaged out in the structure that is given."]}, "run_times": {"this_property": ["The learned potential PET-OMat, first guess at the structure, which DFT may not use (28 atoms): 8 s on 4 vCPUs (AMD EPYC).", "The learned potential PET-OMat, screening and relaxations of candidate slabs, 3 runs (at most 96 atoms): from 71 s (1 face) to 2.5 min (5 faces) on 16 vCPUs (AMD EPYC), summing to 5.6 min.", "r²SCAN relaxation in a fixed cell, 4 runs (spin-polarised, cell with vacuum): from 3.6 min (28 atoms, 64 k-points, 5 steps) to 27 min (84 atoms, 15 k-points, 12 steps) on 16 vCPUs, summing to 48 min.", "r²SCAN single point (28 atoms, 84 k-points, spin-polarised, cell with vacuum): 13 min on 4 vCPUs (Intel Xeon 6975P-C).", "r²SCAN single point, 2 runs (28 atoms, spin-polarised): 7 s (420 k-points) and 9 s (84 k-points, cell with vacuum) on one H100 GPU.", "r²SCAN single point, 4 runs (spin-polarised): from 3.9 min (28 atoms, 420 k-points) to 7.4 min (56 atoms, 36 k-points, cell with vacuum) on 16 vCPUs (Intel Xeon), summing to 23 min.", "Together these used 21 vCPU-hours and 16 s of an H100.", "These runs were for 4 cuts of its faces together."]}}